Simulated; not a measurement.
{"formula": "Pd6ZnSb2", "space_group": "P-62m", "property": "relaxed structure and formation energy", "method": {"name": "r²SCAN", "program": "dft", "known_error": "On compounds other than oxides and halides in our tests, it missed measured formation enthalpies by 0.06 eV per atom and volumes by 1.6% on average. Its competing phases and elements may have used any of our builds. Put on one zero, their energies agreed within 0.13 meV per atom in nine of ten, but about one magnetic run in fifty ended in another state."}, "notes": ["A learned potential took the relaxation's first steps, and DFT finished it. No distortion of lower symmetry was looked for, except any that an order of spins or orbitals brings, so the crystal may be unstable against one.", "The values with spin–orbit coupling rest on a further run, with no atom moved. All the others leave it out.", "The hull is built from a list of measured and predicted phases of these elements, in the same method. Most of those were relaxed by a learned potential and then loosely by DFT, which in a few left the potential's cell as it was.", "In our tests the cohesive energies of 22 transition metals missed by 0.4 eV per atom on average, and a compound carries its elements' errors in proportion.", "The states at the Fermi level are averaged over about 0.1 eV.", "A label such as Pd1 counts that element's sites, in the structure's order.", "The formation energy is relative to fcc Pd (ferromagnetic in r²SCAN, unlike the real metal; the moments lower that metal by about 10 meV per Pd atom), hcp Zn and rhombohedral Sb.", "Our list of phases has no other structure of this formula, so none was compared."], "values": {"formation_energy_eV_per_atom": -0.457, "energy_above_hull_meV_per_atom": 25, "cohesive_energy_eV_per_atom": 3.92, "band_gap_eV": 0.0, "states_at_fermi_level_per_eV_per_atom": 0.3, "unenhanced_sommerfeld_coefficient_mJ_per_K2_per_mol_of_atoms": 0.72, "density_g_per_cm3": 10.64, "volume_Å3_per_atom": 16.43, "magnetic_order": "none", "formation_energy_with_spin_orbit_eV_per_atom": -0.45, "band_gap_with_spin_orbit_eV": 0.0, "states_at_fermi_level_with_spin_orbit_per_eV_per_atom": 0.31, "dimensions_of_bonding": 3, "is_polar": false, "nearest_neighbours_Å": {"Pd–Zn": 2.54, "Pd–Sb": 2.62}, "neighbours": {"Pd1": "1 Zn at 2.69 Å, 4 Sb at 2.79 Å and 6 Pd (4 at 2.95 and 2 at 3.02 Å)", "Pd2": "2 Zn at 2.54 Å, 2 Sb at 2.62 Å and 6 Pd (4 at 2.95 and 2 at 3.02 Å)", "Zn": "9 Pd (6 at 2.54 and 3 at 2.69 Å) [tricapped trigonal prism]", "Sb": "9 Pd (3 at 2.62 and 6 at 2.79 Å)"}, "shortest_distances_of_other_pairs_Å": {"Zn–Zn": 3.45, "Sb–Sb": 3.45}, "lowest_mixture_of_other_formulas": [{"formula": "Pd8Sb3", "space_group": "R-3c", "share_of_atoms": 0.611, "formation_energy_eV_per_atom": -0.45, "structure_is_from": "the Materials Project"}, {"formula": "PdZn", "space_group": "P4/mmm", "share_of_atoms": 0.222, "formation_energy_eV_per_atom": -0.596, "structure_is_from": "the Materials Project"}, {"formula": "Pd2Sb", "space_group": "Cmc2_1", "share_of_atoms": 0.167, "formation_energy_eV_per_atom": -0.446, "structure_is_from": "the Materials Project"}], "energy_above_that_mixture_meV_per_atom": 25}, "structure": {"cell": {"a": 7.036, "c": 3.449}, "sites": [["Pd", "3f", 0.3824, 0, 0], ["Pd", "3g", 0.7352, 0, 0.5], ["Zn", "1a", 0, 0, 0], ["Sb", "2d", "1/3", "2/3", 0.5]], "relaxed_in": "r²SCAN", "before_relaxation": {"source": "a calculated one from the Alexandria database", "space_group": "P-62m", "cell": {"a": 7.178, "c": 3.385}, "sites": [["Pd", "3f", 0.3788, 0, 0], ["Pd", "3g", 0.7283, 0, 0.5], ["Zn", "1a", 0, 0, 0], ["Sb", "2d", "1/3", "2/3", 0.5]]}}, "notes_on_the_results": {"notes": ["The relaxed crystal is itself among the listed phases, one from Alexandria.", "No lower state came from starting with parallel spins."]}, "run_times": {"relaxation_and_ground_state": ["The learned potential PET-MAD, first guess at the structure, which DFT may not use (9 atoms): 14 s on 4 vCPUs (AMD EPYC).", "r²SCAN single point, 5 runs (9 atoms): from 10 s (250 k-points, light settings) to 22 s (686 k-points) on 4 vCPUs (AMD EPYC), summing to 79 s.", "r²SCAN relaxation (9 atoms, 297 k-points, 7 steps): 27 s on 4 vCPUs (AMD EPYC).", "r²SCAN single point with band energies (9 atoms, 432 k-points, bands at 158 k-points): 17 s on 16 vCPUs (AMD EPYC).", "r²SCAN single point with density of states (9 atoms, 144 k-points, 1,152-point k-mesh for the density of states): 22 s on 4 vCPUs (AMD EPYC).", "r²SCAN+SOC single point with density of states (9 atoms, 144 k-points, 1,152-point k-mesh for the density of states): 24 s on 16 vCPUs (AMD EPYC).", "Together these used 20 vCPU-minutes."]}}